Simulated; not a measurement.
{"formula": "Ba2CuWO6", "space_group": "I4/mmm", "property": "magnetic ordering temperature, exchange couplings and magnons", "method": {"name": "r²SCAN linear response, with a classical Monte Carlo", "program": "The DFT code and UppASD 6.0.2"}, "notes": ["The spins are turned slightly, with all the electrons free to relax, and the energy is mapped on E = −Σ J e·e over pairs of unit vectors, so a positive J favours parallel spins.", "The magnons are from linear spin-wave theory without anisotropy.", "The Curie–Weiss temperature is much rougher than an ordering temperature, and can have the wrong sign where couplings compete.", "A coupling's neighbours are the number of such pairs that an atom of its first site has, on average.", "With the same couplings, quantum spins S would have mean-field and Curie–Weiss temperatures (S + 1)/S times as large as these classical ones.", "The values leave out spin–orbit coupling.", "The remaining notes are on the crystal's structure and ground state.", "A measured crystal that otherwise matches it is reported with a distortion to a lower symmetry, which the calculated one lacks.", "r²SCAN can choose the wrong magnetic order, or give one to a crystal that really has none."], "caution": "Some of these results are doubtful; see the notes after them.", "values": {"neel_temperature_K": 46, "mean_field_temperature_K": 96, "curie_weiss_temperature_K": -93, "model_keeps_the_order": true, "magnon_bandwidth_meV": 54, "fastest_magnon_speed_km_per_s": 44, "slowest_magnon_speed_km_per_s": 1.8, "mean_spins_with_what_they_induce_μB": {"Cu": 0.95}, "chief_couplings": [{"pair": "Cu–Cu", "distance_Å": 5.54, "neighbours": 4, "spins": "half opposed", "J_meV": -0.03}, {"pair": "Cu–Cu", "distance_Å": 5.88, "neighbours": 8, "spins": "half opposed", "J_meV": 0.01}, {"pair": "Cu–Cu", "distance_Å": 7.84, "neighbours": 4, "spins": "opposed", "J_meV": -6.32}, {"pair": "Cu–Cu", "distance_Å": 11.09, "neighbours": 4, "spins": "parallel", "J_meV": 0.29}]}, "structure": {"cell": {"a": 5.543, "c": 8.779}, "sites": [["Ba", "4d", 0, 0.5, 0.25], ["Cu", "2a", 0, 0, 0], ["W", "2b", 0, 0, 0.5], ["O", "4e", 0, 0, 0.2821], ["O", "8h", 0.2536, 0.2536, 0]], "relaxed_in": "r²SCAN", "starting_structure": "a calculated one from the Materials Project"}, "measured": ["The measured magnetic order is antiferromagnetic, in a columnar pattern, k = (0, 1/2, 1/2), at low temperature, for the crystal whose published structure has space group I4/m (quoted by Mustonen et al., arXiv:1812.05619, 2018).", "The measured Néel temperature is 28 K, by muon spin rotation, on a powder, for the crystal whose published structure has space group I4/m (quoted by Vasala et al., Physical Review B, 2014).", "A real order can be non-collinear, or repeat over a longer distance than any of the few arrangements that are calculated."], "ground_state": {"method": "r²SCAN", "program": "dft", "energy_above_hull_meV_per_atom": 12, "magnetic_order": "antiferromagnetic"}, "notes_on_the_results": {"notes": ["In this calculation it is an insulator.", "All of one atom's couplings add up to: Cu +24.8 meV. In such a sum each counts as positive where it favours this order. The model fades them out between 7 and 14 Å, and each sum is of the faded ones, though the chief couplings are given whole. In the model, parallel spins lie 24 meV per spin above this order, with the structure held.", "In the model this order is stable against every small turn, so no spiral, canting or other order lies lower.", "In one direction its order has next to no stiffness, since its layers or chains are hardly coupled or since couplings cancel, and a lone layer or chain of such spins never quite orders. So the Monte Carlo's figure is only an estimate: the temperature at which the order spreads across the finite sample that was simulated, or across one of its layers. Whether and where the real crystal orders would depend on its anisotropy and on quantum fluctuations, which are left out.", "The response is on a k-mesh of 64 points, with a smearing of 0.05 eV.", "On Cu, r²SCAN's magnons are probably too high, as Sr₂CuO₂Cl₂'s are by nearly half.", "The remaining notes are on the crystal's structure and ground state.", "Without a U, the gap in r²SCAN of a compound with moments on an open d shell can be several times too narrow."]}, "run_times": {"this_property": ["r²SCAN single point (20 atoms, 64 k-points, spin-polarised, light settings): 19 s on 16 vCPUs (AMD EPYC).", "r²SCAN single point with exchange couplings (20 atoms, 64 k-points, spin-polarised): 2.1 min on 16 vCPUs (Intel Xeon).", "UppASD, classical Heisenberg Monte Carlo temperature scan with the model's ground state and spin waves (2 spins and 78 couplings per cell, supercells of some thousands of spins): 2.1 min on 2 vCPUs (AMD EPYC).", "Together these used 42 vCPU-minutes."]}}